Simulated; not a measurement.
{"material": "amorphous SiO₂/largely crystalline HfO₂ with an oxide layer of 75% Nd and 25% Mo", "family": "dipole layers between amorphous silica and largely crystalline hafnia", "design": {"dopant": "Nd", "codopant": "Mo", "share": 25}, "added_cations_1e14_per_cm2": {"Mo": 1.81, "Nd": 5.44}, "method": "Learned potentials made this structure. NEP89 quenched the two films, and PET-MAD relaxed them, and then, with every mass set to 25 u, melted the middle of the stack at 5000 K, held it at 3200 K for 4.5 ps, cooled it to 1400 K in 9 ps and then to 100 K, and relaxed it. r²SCAN in our DFT code at 500 eV (PAW, Γ point, dipole correction) then relaxed it for up to 12 steps, towards 0.12 eV/Å. Atoms tagged 0 stayed where the potentials put them, and those tagged 2 moved as one body. The undoped stacks' and crystalline oxides' values were calculated beforehand in our DFT code, with the same PAW files. A threshold shift is the vacuum step of a blank, which is the same stack with a layer of HfO₂, less this stack's. The learned potential is poor for open 4f shells, so it melted La in place of Nd, and only the DFT relaxation tells the two apart. There Nd is trivalent, with its 4f electrons held in the core, so their levels are left out of the gap.", "check_against_measurements": "This method missed its check: for six elements, differences between mean shifts were 0.32 V off, where 0.25 was allowed and predicting no change gives 0.44. That supports a large change's direction, and not its size. The other quantities are unchecked. No measured shift was compared for Mo. No measured shift was compared for Nd.", "limits": "There is no silicon channel, gate metal or fixed charge, and the layer was put at the interface by hand. The potentials have no explicit long-range electrostatics. PET-MAD's energies favour large dipoles more than r²SCAN's do, so it probably exaggerates differences between layers. The slab's free faces can set its gap. The melt's height is fixed by an assumed volume for each oxide, which the added thickness mostly repeats.", "note": "This is one small glass. Its step scatters from glass to glass by 0.6 to 1.2 V, depending on the layer, so only the mean of many is a prediction. A state's shares are as our DFT code divides it among the atoms, and another division would give other shares.", "caution": "Some of these results are doubtful; see the notes after them.", "zero_of_the_shifts": "The blank only adds HfO₂ to HfO₂, which should shift nothing, yet its vacuum step lies 0.26 ± 0.05 V from that of the stack with no layer, for an unknown cause. So the zero of these shifts is unsure by about that much, and those from the blank were mostly more negative than the measured ones.", "threshold_shift_of_all_cells_V": {"mean": -0.444, "standard_error": 0.076, "cells": 126, "mean_from_the_stack_with_no_layer": -0.181}, "r2SCAN": {"vacuum_step_hafnia_less_silica_eV": -0.946, "slab_gap_eV": 2.904, "highest_filled_state_shares": {"Si": 0.0, "O": 0.94, "Hf": 0.04, "Mo": 0.01, "Nd": 0.01}, "lowest_empty_state_shares": {"Si": 0.0, "O": 0.38, "Hf": 0.03, "Mo": 0.57, "Nd": 0.02}, "threshold_shift_V": -0.886, "largest_force_left_eV_per_angstrom": 0.046, "dopants": {"Mo": {"effective_coordination_number": 4.17, "oxygen_bond_angstrom": 1.815, "share_of_its_oxygens_on_Si": 0.0, "share_of_its_oxygens_on_Hf": 0.56}, "Nd": {"effective_coordination_number": 5.51, "oxygen_bond_angstrom": 2.387, "share_of_its_oxygens_on_Si": 0.36, "share_of_its_oxygens_on_Hf": 0.75}}, "Si_O_Si_bridges": 42, "oxygens_on_one_Si": 12, "O_O_bonds": 0}, "structure_from_the_learned_potentials": {"cell_angstrom": [10.5, 10.5, 30.0], "elements": "Si O O O O Si O Si O O O O O O O O Si O O O O Si Si O Si Si Si Si O O O O O O O O O Si O O O Si Si O O O Si O Si Si Si Si O O Si O O O O O O O Si Si O O Si Si O Si O O Hf O O O Hf O O Hf O Hf Hf Hf O O O Hf Hf Hf O O O O O O O O O O O Hf O Hf Hf O O O Hf Hf O Hf O Hf O O O O O Hf Hf O O O O O Hf O O O O Hf Hf O Hf O O O O O O O Hf Hf O O O O Mo O O Nd Mo O O O O O Nd O O Nd Nd Nd O Nd O", "tags": "11111001100110100000000001110111011111111100100110011011011010110000000121211111112121121212121212212222112111111121222221222111221221112222122211111111111111111111111", "positions_angstrom": [[2.824, 0.761, 11.058], [7.098, 4.462, 12.412], [7.259, 2.191, 13.426], [2.613, 1.056, 15.147], [4.149, 0.011, 10.6], [8.188, 0.898, 6.984], [1.486, 5.811, 5.335], [3.985, 3.294, 11.757], [0.254, 8.855, 12.221], [5.612, 6.841, 7.332], [10.018, 4.666, 8.594], [7.999, 2.433, 10.791], [5.933, 1.654, 16.236], [2.063, 1.444, 7.955], [8.694, 8.936, 10.595], [3.98, 1.221, 6.006], [5.26, 0.381, 6.577], [0.76, 6.857, 7.65], [5.217, 0.581, 8.178], [10.128, 4.132, 6.088], [8.543, 2.496, 7.311], [6.962, 6.324, 8.13], [1.515, 7.2, 6.244], [6.756, 0.891, 6.172], [4.861, 9.972, 9.286], [1.04, 7.795, 13.148], [9.524, 1.875, 10.753], [0.299, 3.574, 12.731], [9.312, 0.175, 6.01], [5.46, 2.758, 11.42], [9.99, 5.147, 15.723], [8.3, 9.366, 13.228], [3.102, 7.544, 6.458], [10.436, 6.687, 13.622], [5.793, 4.502, 15.008], [3.696, 4.871, 11.436], [6.26, 9.374, 9.901], [1.22, 0.927, 16.11], [1.626, 0.108, 10.217], [10.134, 1.486, 9.304], [6.616, 5.76, 9.612], [2.489, 1.753, 13.681], [1.259, 4.335, 6.048], [4.125, 8.691, 8.593], [1.586, 5.688, 9.963], [7.865, 5.227, 7.265], [2.407, 1.551, 6.325], [9.467, 7.784, 15.833], [9.434, 6.452, 14.902], [0.943, 5.465, 8.472], [9.067, 4.085, 7.343], [7.743, 9.152, 9.273], [3.614, 2.877, 13.326], [0.387, 9.993, 7.874], [9.303, 9.558, 12.008], [9.451, 4.057, 13.34], [1.448, 0.438, 5.629], [9.59, 0.634, 11.778], [0.095, 2.954, 11.269], [7.754, 7.709, 8.563], [0.039, 0.064, 15.446], [8.077, 10.421, 8.329], [6.978, 2.908, 11.986], [2.223, 5.624, 11.459], [0.643, 8.482, 5.692], [5.111, 9.277, 6.253], [0.287, 9.986, 6.251], [4.492, 8.036, 7.136], [2.027, 2.975, 5.591], [0.948, 0.635, 8.875], [1.867, 4.512, 7.552], [7.942, 6.136, 14.383], [8.467, 9.808, 23.126], [3.238, 4.912, 19.014], [4.586, 9.801, 24.613], [1.614, 6.993, 17.014], [9.694, 1.303, 20.382], [3.521, 9.71, 20.985], [8.202, 7.756, 18.984], [1.916, 6.427, 18.958], [2.572, 0.526, 12.637], [4.735, 7.974, 20.506], [0.632, 1.047, 24.223], [9.547, 3.65, 17.257], [7.352, 1.059, 22.843], [8.623, 6.237, 21.099], [6.859, 9.733, 17.13], [5.884, 1.054, 24.237], [7.114, 5.802, 18.445], [3.224, 6.292, 23.132], [8.819, 2.535, 15.617], [1.777, 9.794, 24.651], [3.45, 6.363, 21.042], [4.586, 6.296, 24.614], [6.108, 9.287, 19.83], [1.778, 6.292, 24.651], [7.581, 4.31, 16.811], [7.031, 6.308, 24.665], [1.781, 2.793, 24.65], [0.629, 3.01, 20.715], [4.636, 4.552, 22.649], [0.634, 8.045, 24.228], [4.632, 1.049, 22.651], [0.633, 4.545, 24.227], [0.689, 8.595, 16.298], [0.842, 8.342, 19.284], [4.589, 2.804, 24.606], [5.865, 4.097, 18.816], [5.548, 3.516, 16.747], [9.72, 7.812, 20.491], [3.682, 6.213, 15.266], [2.333, 9.781, 19.318], [3.587, 3.387, 16.815], [9.816, 4.478, 20.558], [9.879, 1.059, 22.64], [3.855, 2.856, 20.819], [9.884, 8.053, 22.644], [4.636, 8.044, 22.654], [9.836, 9.808, 24.598], [5.883, 4.554, 24.239], [8.469, 6.308, 23.132], [5.902, 6.356, 20.032], [7.354, 8.056, 22.846], [7.032, 2.806, 24.659], [7.029, 9.806, 24.656], [8.998, 9.734, 20.836], [4.596, 4.723, 20.41], [3.46, 8.001, 18.922], [2.105, 1.044, 22.835], [9.838, 6.303, 24.605], [8.513, 2.87, 21.065], [8.467, 2.809, 23.128], [3.222, 9.795, 23.134], [1.055, 0.591, 19.93], [7.803, 4.019, 14.546], [9.711, 2.286, 18.639], [9.881, 4.556, 22.643], [2.11, 8.043, 22.842], [7.354, 4.561, 22.848], [2.106, 4.544, 22.837], [3.821, 0.644, 18.679], [9.84, 2.804, 24.6], [5.885, 8.052, 24.241], [3.222, 2.796, 23.129], [1.42, 4.711, 12.529], [1.839, 10.24, 17.157], [6.111, 6.484, 16.849], [1.603, 8.414, 14.539], [7.814, 9.642, 18.619], [0.936, 2.4, 16.642], [5.561, 6.791, 13.328], [5.418, 1.028, 20.417], [5.334, 6.712, 15.102], [0.897, 4.625, 18.038], [5.168, 8.475, 15.353], [2.176, 7.084, 12.186], [8.881, 4.944, 18.804], [0.576, 6.127, 20.424], [2.099, 2.724, 18.969], [1.056, 2.508, 13.74], [7.659, 0.808, 19.363], [7.12, 6.562, 11.67], [8.141, 0.472, 15.024], [4.51, 10.44, 16.55], [9.411, 9.831, 17.918], [1.97, 4.718, 15.88], [2.975, 2.37, 10.856]]}, "structure_after_r2SCAN": {"cell_angstrom": [10.5, 10.5, 30.0], "elements": "Si O O O O Si O Si O O O O O O O O Si O O O O Si Si O Si Si Si Si O O O O O O O O O Si O O O Si Si O O O Si O Si Si Si Si O O Si O O O O O O O Si Si O O Si Si O Si O O Hf O O O Hf O O Hf O Hf Hf Hf O O O Hf Hf Hf O O O O O O O O O O O Hf O Hf Hf O O O Hf Hf O Hf O Hf O O O O O Hf Hf O O O O O Hf O O O O Hf Hf O Hf O O O O O O O Hf Hf O O O O Mo O O Nd Mo O O O O O Nd O O Nd Nd Nd O Nd O", "tags": "11111001100110100000000001110111011111111100100110011011011010110000000121211111112121121212121212212222112111111121222221222111221221112222122211111111111111111111111", "positions_angstrom": [[2.821, 0.808, 10.986], [7.032, 4.535, 12.217], [7.166, 2.243, 13.186], [2.557, 1.168, 14.995], [4.16, 0.05, 10.583], [8.188, 0.898, 6.984], [1.486, 5.811, 5.335], [3.932, 3.38, 11.594], [0.268, 9.082, 12.159], [5.612, 6.841, 7.332], [10.018, 4.666, 8.594], [7.974, 2.558, 10.583], [5.813, 1.746, 15.888], [2.063, 1.444, 7.955], [8.697, 8.96, 10.577], [3.98, 1.221, 6.006], [5.26, 0.381, 6.577], [0.76, 6.857, 7.65], [5.217, 0.581, 8.178], [10.128, 4.132, 6.088], [8.543, 2.496, 7.311], [6.962, 6.324, 8.13], [1.515, 7.2, 6.244], [6.756, 0.891, 6.172], [4.861, 9.972, 9.286], [0.959, 7.958, 13.09], [9.496, 1.995, 10.635], [0.246, 3.677, 12.604], [9.312, 0.175, 6.01], [5.395, 2.857, 11.188], [9.958, 5.25, 15.465], [8.261, 9.494, 13.152], [3.102, 7.544, 6.458], [10.253, 6.877, 13.362], [5.671, 4.582, 14.723], [3.61, 4.956, 11.346], [6.26, 9.372, 9.895], [1.115, 1.029, 15.886], [1.63, 0.09, 10.193], [10.146, 1.523, 9.232], [6.626, 5.766, 9.601], [2.449, 1.865, 13.535], [1.259, 4.335, 6.048], [4.125, 8.691, 8.593], [1.516, 5.755, 9.964], [7.865, 5.227, 7.265], [2.407, 1.551, 6.325], [9.331, 7.825, 15.692], [9.344, 6.557, 14.686], [0.943, 5.465, 8.472], [9.067, 4.085, 7.343], [7.74, 9.154, 9.264], [3.586, 2.96, 13.165], [0.387, 9.993, 7.874], [9.286, 9.693, 11.955], [9.367, 4.142, 13.134], [1.448, 0.438, 5.629], [9.498, 0.771, 11.676], [0.087, 3.072, 11.126], [7.754, 7.709, 8.563], [-0.095, 0.182, 15.269], [8.077, 10.421, 8.329], [6.911, 2.994, 11.76], [2.168, 5.746, 11.454], [0.643, 8.482, 5.692], [5.111, 9.277, 6.253], [0.287, 9.986, 6.251], [4.492, 8.036, 7.136], [2.027, 2.975, 5.591], [0.948, 0.635, 8.875], [1.867, 4.512, 7.552], [7.866, 6.205, 14.144], [8.432, 9.97, 22.773], [3.174, 5.031, 18.687], [4.552, 9.964, 24.259], [1.507, 7.008, 16.743], [9.644, 1.457, 20.05], [3.495, 9.881, 20.64], [8.097, 7.897, 18.63], [1.865, 6.546, 18.674], [2.561, 0.596, 12.555], [4.659, 8.102, 20.169], [0.598, 1.209, 23.87], [9.455, 3.753, 16.97], [7.317, 1.222, 22.49], [8.56, 6.405, 20.741], [6.71, 9.871, 16.775], [5.849, 1.216, 23.884], [7.032, 5.925, 18.109], [3.189, 6.455, 22.779], [8.738, 2.644, 15.358], [1.743, 9.957, 24.297], [3.38, 6.505, 20.692], [4.552, 6.458, 24.261], [6.015, 9.4, 19.466], [1.744, 6.454, 24.298], [7.476, 4.412, 16.517], [6.997, 6.47, 24.311], [1.747, 2.955, 24.297], [0.58, 3.148, 20.364], [4.602, 4.714, 22.296], [0.6, 8.207, 23.874], [4.598, 1.212, 22.298], [0.599, 4.707, 23.873], [0.466, 8.691, 16.337], [0.695, 8.511, 18.735], [4.555, 2.966, 24.252], [5.782, 4.21, 18.499], [5.425, 3.601, 16.446], [9.613, 7.977, 20.108], [3.542, 6.257, 14.902], [2.273, 9.946, 18.985], [3.479, 3.519, 16.554], [9.807, 4.645, 20.201], [9.845, 1.221, 22.286], [3.796, 2.979, 20.457], [9.849, 8.215, 22.29], [4.602, 8.206, 22.301], [9.802, 9.97, 24.244], [5.848, 4.717, 23.886], [8.435, 6.47, 22.779], [5.821, 6.493, 19.687], [7.32, 8.218, 22.493], [6.998, 2.968, 24.306], [6.994, 9.968, 24.303], [8.924, 9.897, 20.488], [4.539, 4.849, 20.064], [3.354, 8.147, 18.612], [2.071, 1.207, 22.482], [9.803, 6.465, 24.252], [8.488, 3.049, 20.716], [8.433, 2.971, 22.775], [3.188, 9.958, 22.78], [1.007, 0.743, 19.601], [7.683, 4.093, 14.301], [9.56, 2.353, 18.307], [9.846, 4.718, 22.29], [2.075, 8.205, 22.489], [7.319, 4.724, 22.495], [2.071, 4.706, 22.484], [3.754, 0.793, 18.347], [9.805, 2.966, 24.246], [5.85, 8.214, 23.888], [3.187, 2.958, 22.775], [1.365, 4.841, 12.538], [1.768, 10.365, 16.919], [5.975, 6.598, 16.539], [1.424, 8.494, 14.53], [7.652, 9.793, 18.281], [0.874, 2.515, 16.423], [5.526, 6.926, 13.071], [5.286, 1.13, 20.075], [5.176, 6.826, 14.82], [0.791, 4.712, 17.858], [4.944, 8.577, 15.086], [2.113, 7.216, 12.151], [8.79, 5.069, 18.487], [0.509, 6.367, 20.126], [2.075, 2.867, 18.645], [1.004, 2.588, 13.583], [7.472, 0.947, 19.018], [7.215, 6.65, 11.61], [8.021, 0.592, 14.861], [4.394, 10.54, 16.236], [9.262, 9.964, 17.562], [1.854, 4.875, 15.678], [2.923, 2.413, 10.725]]}, "notes_on_the_results": {"known_limit": "Where our DFT code holds a lanthanide's 4f shell in the core, it uses pslibrary's PAW files with an added f projector. That projector was set by agreement with VASP, so a repeat in VASP isn't wholly independent. "}, "run_times": ["melt and quench of 2 cells with the learned potential PET-MAD, 64 runs (167 atoms): 3,159 to 6,174 s each on 4 vCPUs (AMD EPYC).", "r²SCAN relaxation in our DFT code, 128 runs (167 atoms): 173 to 892 s each on 16 vCPUs (AMD EPYC, Intel Xeon).", "HSE06 single point in our DFT code, 4 runs (167 atoms): 528 to 905 s each on 16 vCPUs (AMD EPYC)."]}